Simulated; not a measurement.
{"formula": "RbSc(CO3)2", "space_group": "C2/c", "property": "orbital make-up of the electronic states", "method": {"name": "r²SCAN, with Löwdin's projections of the states", "program": "our DFT code", "known_error": "In our tests on 61 crystals, our DFT code and VASP agreed within 0.05 eV on a centre and 1 point on a share nine times in ten, but another choice of orbitals often changes a share by 10 to 60% of itself, and typically moves a centre by 0.1 eV, or by 0.3 for an early metal's d and 0.7 for a metal's p."}, "notes": ["Our DFT code projects the states on free atoms' orbitals, made orthogonal by Löwdin's method, and our own script averages over energy, so counts and shares are approximate.", "A shell's centre is the mean energy of the middle 80% of its filled states, over all its element's atoms, and its marks are the means around their 10% and 90% points. Its count includes its share of the bonds, so a formally empty shell has one too.", "What a shell has below the lowest energy that is counted, as in the 2s bands of N, O and F, is left out, so its count can be short.", "Energies are from the valence-band top, and states are counted down to −12 eV, or −17 for Rb 4p. A shell may have gaps between its marks, so its centre is a mean and needn't be a level. Weight in a distant band can pull a mark far out, and the centre too.", "The shares of the highest filled and the lowest empty state are means over any states that are degenerate with them. Those within 0.3 eV can differ, since a flatter band nearby can outweigh that state.", "The rest of the states lies in shells that aren't named, such as most elements' outer s, or in no orbital, as between the atoms. Most metals' empty p shells aren't projected on, so their neighbours' counts and shares take in part of that weight.", "The d shell of Sc is wide enough to take in part of the neighbours' states, so its weight in the filled states can be too high.", "These states are calculated without spin–orbit coupling, which would split Rb 4p.", "The remaining notes are on the crystal's structure and ground state.", "The gap in r²SCAN is typically 20 to 30% too narrow, by our tests."], "caution": "The crystal's structure or ground state is in some doubt; see the notes after the results.", "values": {"filled_shells": {"Rb 4p": {"electrons_per_atom": 6.0, "centre_eV": -8.72, "lower_mark_eV": -8.9, "upper_mark_eV": -7.8}, "Sc 3d": {"electrons_per_atom": 1.2, "centre_eV": -3.9, "lower_mark_eV": -7.9, "upper_mark_eV": -0.9}, "C 2p": {"electrons_per_atom": 1.4, "centre_eV": -5.89, "lower_mark_eV": -6.9, "upper_mark_eV": -5.3}, "O 2p": {"electrons_per_atom": 4.8, "centre_eV": -3.1, "lower_mark_eV": -7.2, "upper_mark_eV": -0.6}}, "shares_within_0.3_eV_of_the_valence_band_top_percent": {"O 2p": 97, "Sc 3d": 2, "the rest": 1}, "shares_within_0.3_eV_of_the_conduction_band_bottom_percent": {"Sc 3d": 72, "C 2p": 18, "O 2p": 8, "the rest": 2}, "shares_of_the_highest_filled_state_percent": {"O 2p": 99, "Sc 3d": 1, "the rest": 1}, "shares_of_the_lowest_empty_state_percent": {"Sc 3d": 72, "C 2p": 21, "O 2p": 6, "the rest": 1}}, "structure": {"cell": {"a": 8.587, "b": 9.525, "c": 6.959, "beta": 110.31}, "sites": [["Rb", "4e", 0, 0.1003, 0.25], ["Sc", "4e", 0, 0.6635, 0.25], ["C", "8f", 0.2052, 0.3921, 0.2116], ["O", "8f", 0.086, 0.3362, 0.0655], ["O", "8f", 0.1559, 0.1727, 0.7103], ["O", "8f", 0.1881, 0.4877, 0.7844]], "relaxed_in": "r²SCAN", "starting_structure": "a calculated one from the Alexandria database"}, "ground_state": {"method": "r²SCAN", "program": "our DFT code", "energy_above_hull_meV_per_atom": 11, "magnetic_order": "none"}, "notes_on_the_results": {"notes": ["The highest energy at which Rb 4p holds most of the states is −8.54 eV, with no empty range between that and the next filled states.", "The remaining notes are on the crystal's structure and ground state.", "The crystal lies 11 meV per atom above another structure of this formula, one from our own calculations in space group R-3."]}, "run_times": {"this_property": ["Our DFT code, r²SCAN single point with density of states (20 atoms, 4×4×4 k-mesh, 9×9×9 k-mesh for the density of states): 40 s on 16 vCPUs (Intel Xeon)."]}}